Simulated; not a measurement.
{"formula": "Ca2Au7Ge", "space_group": "P-4m2", "property": "relaxed structure and formation energy", "method": {"name": "r²SCAN", "program": "dft", "known_error": "On alloys and other crystals with few anions or none in our tests, it missed measured formation enthalpies by 0.05 eV per atom and volumes by 1.5% on average. Its competing phases and elements may have used any of our builds. Put on one zero, their energies agreed within 0.13 meV per atom in nine of ten, but about one magnetic run in fifty ended in another state."}, "notes": ["A learned potential took the relaxation's first steps, and DFT finished it. No distortion of lower symmetry was looked for, except any that an order of spins or orbitals brings, so the crystal may be unstable against one.", "The values with spin–orbit coupling rest on a further run, with no atom moved. All the others leave it out.", "The hull is built from a list of measured and predicted phases of these elements, in the same method. Most of those were relaxed by a learned potential and then loosely by DFT, which in a few left the potential's cell as it was.", "In our tests the cohesive energies of 22 transition metals missed by 0.4 eV per atom on average, and a compound carries its elements' errors in proportion.", "The states at the Fermi level are averaged over about 0.1 eV.", "A label such as Au1 counts that element's sites, in the structure's order.", "The formation energy is relative to fcc Ca, fcc Au and diamond Ge.", "Our list of phases has no other structure of this formula, so none was compared."], "structure": {"cell": {"a": 3.985, "c": 13.266}, "sites": [["Ca", "2g", 0, 0.5, 0.2505], ["Au", "1a", 0, 0, 0], ["Au", "1b", 0.5, 0.5, 0], ["Au", "1c", 0.5, 0.5, 0.5], ["Au", "2g", 0, 0.5, 0.6477], ["Au", "2g", 0, 0.5, 0.8484], ["Ge", "1d", 0, 0, 0.5]], "relaxed_in": "r²SCAN", "before_relaxation": {"source": "a calculated one from the Alexandria database", "space_group": "P-4m2", "cell": {"a": 4.015, "c": 13.514}, "sites": [["Ca", "2g", 0, 0.5, 0.2479], ["Au", "1a", 0, 0, 0], ["Au", "1b", 0.5, 0.5, 0], ["Au", "1c", 0.5, 0.5, 0.5], ["Au", "2g", 0, 0.5, 0.6484], ["Au", "2g", 0, 0.5, 0.8483], ["Ge", "1d", 0, 0, 0.5]]}}, "values": {"formation_energy_eV_per_atom": -0.435, "energy_above_hull_meV_per_atom": 88, "cohesive_energy_eV_per_atom": 3.64, "band_gap_eV": 0.0, "states_at_fermi_level_per_eV_per_atom": 0.31, "unenhanced_sommerfeld_coefficient_mJ_per_K2_per_mol_of_atoms": 0.73, "density_g_per_cm3": 12.07, "volume_Å3_per_atom": 21.07, "magnetic_order": "none", "formation_energy_with_spin_orbit_eV_per_atom": -0.439, "band_gap_with_spin_orbit_eV": 0.0, "states_at_fermi_level_with_spin_orbit_per_eV_per_atom": 0.33, "dimensions_of_bonding": 3, "is_polar": false, "nearest_neighbours_Å": {"Au–Au": 2.66, "Au–Ge": 2.79, "Ca–Au": 3.11}, "neighbours": {"Ca": "8 Au (4 at 3.11 and 4 at 3.12 Å)", "Au1 and Au2": "8 Au at 2.82 to 2.83 Å", "Au3": "4 Au at 2.79 Å and 4 Ge at 2.82 Å", "Au4": "3 Au (1 at 2.66 and 2 at 2.79 Å), 2 Ge at 2.79 Å and 4 Ca at 3.12 Å", "Au5": "5 Au (1 at 2.66 and 4 at 2.83 Å) and 4 Ca at 3.11 Å", "Ge": "8 Au (4 at 2.79 and 4 at 2.82 Å)"}, "shortest_distances_of_other_pairs_Å": {"Ca–Ge": 3.86, "Ca–Ca": 3.99, "Ge–Ge": 3.99}, "lowest_mixture_of_other_formulas": [{"formula": "Ca3Au9Ge2", "space_group": "Pnnm", "share_of_atoms": 0.7, "formation_energy_eV_per_atom": -0.557, "structure_is_from": "the Materials Project"}, {"formula": "CaAu6", "space_group": "C2/c", "share_of_atoms": 0.21, "formation_energy_eV_per_atom": -0.388, "structure_is_from": "OQMD"}, {"formula": "Ca2Au7", "space_group": "Cmcm", "share_of_atoms": 0.09, "formation_energy_eV_per_atom": -0.571, "structure_is_by_analogy": true}], "energy_above_that_mixture_meV_per_atom": 88}, "notes_on_the_results": {"notes": ["No lower state came from starting with parallel spins."]}, "run_times": {"relaxation_and_ground_state": ["The learned potential PET-MAD, first guess at the structure, which DFT may not use (10 atoms): 8 s on 4 vCPUs (AMD EPYC).", "r²SCAN single point, 5 runs (10 atoms): from 25 s (243 k-points, light settings) to 55 s (486 k-points) on 4 vCPUs (Intel Xeon), summing to 3.5 min.", "r²SCAN relaxation (10 atoms, 196 k-points, 4 steps): 8 s on 16 vCPUs (AMD EPYC).", "r²SCAN single point with band energies (10 atoms, 196 k-points, bands at 123 k-points): 12 s on 16 vCPUs (AMD EPYC).", "r²SCAN single point with density of states (10 atoms, 150 k-points, 1,200-point k-mesh for the density of states): 13 s on 16 vCPUs (AMD EPYC).", "r²SCAN+SOC single point with density of states (10 atoms, 150 k-points, 1,200-point k-mesh for the density of states): 39 s on 16 vCPUs (AMD EPYC).", "Together these used 34 vCPU-minutes."]}}